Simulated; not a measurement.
{"formula": "CaTi2O4", "space_group": "Pnma", "property": "effective masses", "method": {"name": "r²SCAN+U without spin–orbit coupling or phonons, as the bare bands' conductivity masses, averaged over each edge's carriers at 300 K", "program": "The DFT code and BoltzTraP2 26.3.1"}, "notes": ["A carrier's mass is the harmonic mean over directions.", "The distance to the next band is the least at one k-point, among the states within 0.1 eV of the edge.", "The moments are held in their order, which a real crystal may have lost at 300 K. Another order, even of nearly the same energy, can halve or double a heavy mass.", "Values are capped at 50 mₑ. A heavier mass is only rough, and the interpolation's noise can make it far too light.", "These masses can depend strongly on the U, and with the same U two codes differed by a quarter in one of our tests. Real carriers in such a crystal may hop as small polarons, which are left out.", "The remaining notes are on the crystal's structure and ground state.", "r²SCAN+U can choose the wrong magnetic order, or give one to a crystal that really has none.", "A U can give moments to a compound with one d electron that really has none, as it does the metal SrVO₃, and VO₂, whose ions really pair."], "caution": "Some of these results are doubtful; see the notes after them.", "structure": {"cell": {"a": 9.303, "b": 3.085, "c": 10.815}, "sites": [["Ca", "4c", 0.2444, 0.25, 0.1518], ["Ti", "4c", 0.0684, 0.25, 0.3883], ["Ti", "4c", 0.0812, 0.25, 0.8942], ["O", "4c", 0.0855, 0.25, 0.5693], ["O", "4c", 0.2854, 0.25, 0.8329], ["O", "4c", 0.385, 0.25, 0.5279], ["O", "4c", 0.4807, 0.25, 0.278]], "relaxed_in": "r²SCAN+U (U = 1.4 eV on Ti)", "starting_structure": "a calculated one from the Alexandria database"}, "values": {"electron_mass_mₑ": 3.4, "electron_masses_by_direction_mₑ": {"along a": 2.0, "along b": 3.5, "along c": 8.0}, "electron_density_of_states_mass_mₑ": 5.2, "effective_density_of_conduction_states_at_300_K_per_cm3": 3e+20, "distance_to_the_next_conduction_band_of_its_spin_eV": 0.0, "hole_mass_mₑ": 6.7, "hole_masses_by_direction_mₑ": {"along b": 2.4, "along c": 34, "along a": "over 50"}, "hole_density_of_states_mass_mₑ": 11, "effective_density_of_valence_states_at_300_K_per_cm3": 9.2e+20, "distance_to_the_next_valence_band_of_its_spin_eV": 0.0}, "ground_state": {"method": "r²SCAN+U", "program": "dft", "energy_above_hull_meV_per_atom": 15, "magnetic_order": "antiferromagnetic"}, "notes_on_the_results": {"notes": ["Two bands of one spin meet at the conduction bottom, to within 5 meV.", "Holes: 2.40 mₑ along b, 34.1 along c and 310 along a, with a harmonic mean of 6.67. Their density-of-states mass, with all bands and valleys, is 11.1 mₑ. Two bands of one spin meet at the edge, to within 5 meV.", "The gap of these bands, 1.27 eV, is well under HSE06's, 2.11, but HSE06 can overstate the gaps of such compounds, so either may be the nearer.", "The magnetic cell is twice as large as the crystal's primitive cell. That folds the bands, so the next band can be the same one, brought from another wavevector.", "The remaining notes are on the crystal's structure and ground state.", "The crystal lies 15 meV per atom above another structure of this formula, a measured one (COD 1008153) in space group Cmcm."], "on_the_method": {"known_error": "We have no test on magnets or on bands as narrow as its electrons' and holes', whose masses depend strongly on the functional and the U, and whose real carriers often hop as small polarons."}}, "run_times": {"this_property": ["r²SCAN+U single point with band energies, 6 runs (56 atoms, 60 k-points, spin-polarised): from 30 s (bands at 2 k-points) to 8.2 min (bands at 320 k-points) on 16 vCPUs (AMD EPYC), summing to 26 min.", "BoltzTraP2, band interpolation and Boltzmann transport (56 atoms, 32 bands, 411 irreducible k-points): 7 s on 4 vCPUs (AMD EPYC).", "Together these used 6.8 vCPU-hours."]}}